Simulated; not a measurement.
{"material": "amorphous Ta₈₇La₇Hf₆ oxide", "family": "optical oxide films and glasses", "design": {"base": "Ta", "second": "Hf", "second_percent": 6, "third": "La", "third_percent": 7, "fourth": null, "fourth_percent": 0}, "nominal_atomic_percent": {"Hf": 1.76, "La": 2.06, "O": 70.59, "Ta": 25.59}, "method": "One cell of this glass, which learned potentials quenched from the melt and DFT then relaxed. One cell's values scatter about the glass's. Springs kept the hot anions from pairing. So fast a quench leaves more disorder than a real glass has, and the composition may really crystallise or unmix. VASP then calculated the cells in r²SCAN+rVV10 at one k-point, without spin. A learned potential proposes how the ions follow a strain or a field, and directions in which it slides are pinned. That can leave one cell's modulus a fifth too high. The moduli are Voigt's averages, an upper bound. Neighbours are counted within 1.32 times the cation's usual distance to its three nearest anions, and their means are over the cations. The mean bond length averages each kind of bond's median. The formation energy is from the elements' crystals and molecules, with no correction. The electrons' responses are plain r²SCAN's. The spectrum is of independent electrons on a finer mesh, with the empty bands raised by HSE06's shift. Tauc's line is fitted where α is 30,000 to 200,000 per cm, and no gap is given where it ends well below the cells' lowest transitions. The index is at 633 nm, from ε∞ in a finite field, with that spectrum's dispersion.", "check_against_measurements": {"summary": "Against measurements on dense films and bulk glasses of oxides and oxynitrides, this method's mean error, and its root-mean-square error in a change, were: density 1% low and 5% (45 cases); Young's modulus 18% low and 21% (29 cases); index 1% high and 3% (34 cases); dielectric constant κ 3% low and 37% (76 cases); Tauc gap 13% low and 23% (31 cases, and 1 with no value). Over amorphous materials of all sorts, they were 1% high and 2% for 50 bond lengths, and 1% high and 13% for 53 coordination numbers. No formation energy or thermal conductivity was compared.", "properties": {"density": {"bar": "met", "least_change_taken_as_resolved": "12%"}, "Young's modulus": {"bar": "missed, with an error in a change of 21% (23% among films), against a bar of 11% and 64% for predicting no change", "least_change_taken_as_resolved": "26%"}, "refractive index": {"bar": "missed, with an error in a change of 4.1% among films, against a bar of 3.5% and 19% for predicting no change", "least_change_taken_as_resolved": "7%"}, "dielectric constant κ": {"bar": "missed, with an error in a change of 37% (45% among films), against a bar of 15% and 90% for predicting no change", "least_change_taken_as_resolved": "57%"}, "Tauc gap": {"bar": "missed, with an error in a change of 23%, against a bar of 9% and 39% for predicting no change", "least_change_taken_as_resolved": "26%"}, "mean bond length": {"bar": "missed, with an error in a change of 2.7% among films, against a bar of 2% and 22% for predicting no change", "least_change_taken_as_resolved": "4%"}, "mean coordination number": {"bar": "missed, with an error in a change of 13% (15% among films), against a bar of 10% and 69% for predicting no change", "least_change_taken_as_resolved": "17%"}}}, "atoms_in_the_cell": {"Hf": 2, "La": 2, "O": 72, "Ta": 26}, "density_g_per_cm3": 7.607, "youngs_modulus_gpa": 87.462, "mean_coordination": 5.833, "mean_bond_length_angstrom": 2.018, "formation_energy_ev_per_atom": -3.112, "static_dielectric_constant": 17.131, "refractive_index": 2.092, "tauc_gap_ev": 4.775, "bulk_modulus_gpa": 73.809, "shear_modulus_gpa": 33.574, "electronic_dielectric_constant": 4.204, "hse06_gap_between_levels_at_gamma_ev": 4.744, "failures": [], "structure_from_the_learned_potential": {"cubic_cell_side_angstrom": 11.28, "positions_angstrom": {"Hf": [[1.462, 9.11, 1.148], [6.83, 4.002, 6.462]], "La": [[0.155, 10.773, 5.674], [1.948, 5.128, 3.794]], "O": [[6.064, 2.282, 3.242], [9.839, 8.774, 5.461], [1.606, 0.634, 3.82], [7.604, 2.257, 1.025], [5.97, 10.672, 9.729], [3.502, 6.835, 0.436], [0.614, 10.583, 11.032], [0.746, 4.69, 7.561], [2.642, 2.981, 11.07], [8.371, 4.469, 5.179], [9.35, 9.47, 11.259], [8.427, 3.205, 7.619], [3.94, 5.288, 2.454], [3.529, 2.987, 3.575], [8.866, 6.699, 1.127], [1.275, 6.008, 9.973], [4.206, 0.301, 4.785], [11.054, 9.878, 1.999], [2.285, 3.502, 5.777], [5.513, 10.629, 6.919], [4.848, 1.611, 10.891], [10.837, 4.2, 11.043], [7.179, 7.158, 10.331], [1.991, 8.625, 10.41], [7.041, 2.008, 9.436], [9.195, 6.738, 6.912], [6.315, 2.05, 6.463], [9.458, 11.153, 4.698], [4.495, 1.595, 8.393], [4.577, 8.032, 9.275], [5.118, 9.011, 3.347], [6.914, 11.005, 3.994], [4.994, 3.703, 0.906], [0.182, 7.571, 1.035], [2.82, 6.095, 5.703], [8.065, 0.335, 7.792], [9.532, 0.927, 10.245], [6.904, 5.55, 7.817], [3.498, 9.957, 1.204], [4.771, 4.243, 7.168], [7.074, 4.586, 10.767], [6.919, 4.757, 2.306], [1.117, 8.362, 5.25], [7.376, 8.498, 8.24], [2.601, 8.023, 2.501], [8.822, 0.105, 1.783], [0.461, 3.361, 3.388], [10.835, 3.016, 8.834], [9.624, 5.991, 9.365], [2.428, 3.18, 8.35], [1.769, 1.191, 6.354], [3.055, 6.519, 7.986], [11.077, 1.667, 1.16], [5.872, 7.005, 1.558], [10.907, 5.768, 4.686], [8.684, 8.682, 2.928], [2.477, 9.29, 7.86], [10.836, 3.108, 5.739], [5.703, 4.603, 4.806], [3.777, 5.145, 10.043], [3.228, 11.174, 10.235], [11.273, 10.046, 8.176], [8.792, 2.221, 3.665], [0.641, 7.229, 7.371], [1.49, 0.951, 8.915], [3.939, 8.744, 5.679], [5.997, 0.227, 1.496], [9.751, 4.303, 2.312], [1.592, 4.647, 1.422], [10.562, 1.17, 7.267], [5.58, 9.076, 0.309], [6.924, 8.984, 5.461]], "Ta": [[11.161, 4.934, 9.332], [9.163, 1.722, 8.441], [4.876, 10.97, 0.157], [6.453, 2.804, 11.043], [7.205, 5.926, 0.882], [5.285, 4.001, 3.15], [10.201, 0.089, 0.477], [2.817, 1.585, 4.712], [0.686, 2.641, 7.199], [2.446, 7.888, 6.542], [6.168, 0.83, 7.836], [1.425, 10.29, 9.206], [3.37, 4.654, 0.556], [11.242, 3.522, 1.502], [10.763, 7.162, 5.933], [4.375, 8.245, 1.857], [3.043, 4.666, 7.171], [6.177, 8.732, 9.717], [2.938, 6.995, 9.881], [8.096, 6.73, 8.451], [7.475, 1.121, 2.742], [9.794, 3.736, 4.247], [5.269, 9.959, 5.103], [9.802, 8.374, 1.37], [8.406, 9.665, 4.488], [3.109, 1.784, 9.65]]}}, "structure_relaxed_by_dft": {"cubic_cell_side_angstrom": 11.232, "positions_angstrom": {"Hf": [[1.455, 9.064, 1.185], [6.805, 3.999, 6.45]], "La": [[0.122, 10.741, 5.548], [1.945, 5.195, 3.738]], "O": [[6.041, 2.292, 3.246], [9.765, 8.751, 5.436], [1.575, 0.615, 3.722], [7.606, 2.24, 1.055], [5.949, 10.661, 9.73], [3.477, 6.817, 0.43], [0.587, 10.524, 10.991], [0.755, 4.655, 7.495], [2.624, 3.005, 11.041], [8.336, 4.474, 5.168], [9.274, 9.409, 11.192], [8.387, 3.186, 7.586], [3.962, 5.352, 2.447], [3.51, 3.026, 3.502], [8.878, 6.617, 1.119], [1.293, 5.993, 9.904], [4.174, 0.335, 4.729], [10.974, 9.834, 2.009], [2.3, 3.459, 5.738], [5.435, 10.578, 6.918], [4.809, 1.621, 10.878], [10.843, 4.146, 10.971], [7.16, 7.12, 10.313], [1.989, 8.596, 10.407], [7.023, 1.976, 9.392], [9.146, 6.693, 6.87], [6.282, 2.039, 6.416], [9.355, 11.12, 4.617], [4.472, 1.602, 8.379], [4.596, 8.006, 9.223], [5.1, 8.946, 3.353], [6.824, 10.95, 4.012], [5.015, 3.744, 0.895], [0.189, 7.532, 1.035], [2.826, 6.064, 5.672], [8.029, 0.31, 7.714], [9.472, 0.918, 10.203], [6.857, 5.542, 7.796], [3.473, 9.891, 1.249], [4.761, 4.191, 7.167], [7.104, 4.526, 10.7], [6.931, 4.746, 2.337], [1.082, 8.324, 5.206], [7.398, 8.495, 8.236], [2.568, 7.942, 2.533], [8.75, 0.069, 1.789], [0.514, 3.349, 3.378], [10.785, 2.978, 8.776], [9.593, 5.965, 9.338], [2.404, 3.165, 8.338], [1.767, 1.147, 6.268], [3.06, 6.486, 7.931], [11.032, 1.637, 1.168], [5.879, 6.963, 1.531], [10.825, 5.733, 4.626], [8.59, 8.609, 2.906], [2.477, 9.189, 7.89], [10.79, 3.092, 5.714], [5.668, 4.636, 4.817], [3.798, 5.16, 9.979], [3.183, 11.135, 10.249], [11.197, 9.961, 8.148], [8.773, 2.245, 3.656], [0.622, 7.182, 7.334], [1.49, 0.938, 8.829], [3.86, 8.747, 5.634], [5.971, 0.24, 1.524], [9.75, 4.294, 2.281], [1.601, 4.696, 1.403], [10.526, 1.128, 7.207], [5.536, 9.027, 0.33], [6.851, 8.917, 5.469]], "Ta": [[11.13, 4.908, 9.273], [9.13, 1.692, 8.397], [4.842, 10.918, 0.2], [6.442, 2.766, 11.015], [7.212, 5.869, 0.864], [5.284, 4.022, 3.153], [10.141, 0.081, 0.492], [2.777, 1.604, 4.618], [0.705, 2.588, 7.163], [2.425, 7.842, 6.505], [6.144, 0.83, 7.806], [1.394, 10.234, 9.173], [3.379, 4.681, 0.546], [0.014, 3.502, 1.495], [10.694, 7.136, 5.89], [4.362, 8.157, 1.872], [3.031, 4.631, 7.14], [6.188, 8.722, 9.707], [2.948, 7.007, 9.806], [8.068, 6.71, 8.432], [7.466, 1.13, 2.781], [9.779, 3.779, 4.237], [5.234, 9.943, 5.087], [9.742, 8.328, 1.364], [8.316, 9.598, 4.463], [3.094, 1.777, 9.637]]}}, "run_times": ["melt and quench on the learned potential PET-MAD-S 1.6 (with VASP's single points, to correct its pressure), 6 runs (99 to 102 atoms): 7,665 to 12,582 s each on 4 vCPUs (AMD EPYC).", "r²SCAN+rVV10 relaxation in VASP, 6 runs (99 to 102 atoms): 1,009 to 4,474 s each on 16 vCPUs (AMD EPYC, Intel Xeon).", "r²SCAN response to a field in VASP, 4 runs (99 to 102 atoms): 2,483 to 4,893 s each on 16 vCPUs (AMD EPYC).", "r²SCAN+rVV10 force constants in VASP, 4 runs (99 to 102 atoms): 597 to 1,165 s each on 16 vCPUs (AMD EPYC).", "r²SCAN+rVV10 elastic constants in VASP, 6 runs (99 to 102 atoms): 964 to 1,824 s each on 16 vCPUs (AMD EPYC, Intel Xeon).", "HSE06 levels in VASP, 4 runs (99 to 102 atoms): 423 to 614 s each on 16 vCPUs (AMD EPYC).", "r²SCAN optical spectrum in VASP, 4 runs (99 to 102 atoms): 723 to 1,559 s each on 16 vCPUs (AMD EPYC)."]}